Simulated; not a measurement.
{"material": "amorphous SiO₂/largely crystalline HfO₂ with an oxide layer of 50% Ta and 50% Tl", "family": "dipole layers between amorphous silica and largely crystalline hafnia", "design": {"dopant": "Tl", "codopant": "Ta", "share": 50}, "added_cations_1e14_per_cm2": {"Ta": 3.63, "Tl": 3.63}, "method": "Learned potentials made this structure. NEP89 quenched the two films, and PET-MAD relaxed them, and then, with every mass set to 25 u, melted the middle of the stack at 5000 K, held it at 3200 K for 4.5 ps, cooled it to 1400 K in 9 ps and then to 100 K, and relaxed it. r²SCAN at 500 eV (PAW, Γ point, dipole correction) then relaxed it for up to 12 steps, towards 0.12 eV/Å. Atoms tagged 0 stayed where the potentials put them, and those tagged 2 moved as one body. The undoped stacks' and crystalline oxides' values were calculated beforehand in the DFT code, with the same PAW files. A threshold shift is the vacuum step of a blank, which is the same stack with a layer of HfO₂, less this stack's.", "check_against_measurements": "This method missed its check: for six elements, differences between mean shifts were 0.32 V off, where 0.25 was allowed and predicting no change gives 0.44. That supports a large change's direction, and not its size. The other quantities are unchecked. No measured shift was compared for Tl.", "limits": "There is no silicon channel, gate metal or fixed charge, and the layer was put at the interface by hand. The potentials have no explicit long-range electrostatics. PET-MAD's energies favour large dipoles more than r²SCAN's do, so it probably exaggerates differences between layers. The slab's free faces can set its gap. The melt's height is fixed by an assumed volume for each oxide, which the added thickness mostly repeats.", "note": "This is one small glass. Its step scatters from glass to glass by 0.6 to 1.2 V, depending on the layer, so only the mean of many is a prediction. A state's shares are as the DFT code divides it among the atoms, and another division would give other shares.", "zero_of_the_shifts": "The blank only adds HfO₂ to HfO₂, which should shift nothing, yet its vacuum step lies 0.26 ± 0.05 V from that of the stack with no layer, for an unknown cause. So the zero of these shifts is unsure by about that much, and those from the blank were mostly more negative than the measured ones.", "threshold_shift_of_all_cells_V": {"mean": -0.627, "standard_error": 0.073, "cells": 128, "mean_from_the_stack_with_no_layer": -0.362}, "r2SCAN": {"vacuum_step_hafnia_less_silica_eV": -2.197, "slab_gap_eV": 2.422, "highest_filled_state_shares": {"O": 0.65, "Si": 0.03, "Hf": 0.0, "Ta": 0.02, "Tl": 0.3}, "lowest_empty_state_shares": {"O": 0.35, "Si": 0.0, "Hf": 0.09, "Ta": 0.54, "Tl": 0.02}, "threshold_shift_V": 0.508, "largest_force_left_eV_per_angstrom": 0.234, "dopants": {"Ta": {"effective_coordination_number": 4.93, "oxygen_bond_angstrom": 1.933, "share_of_its_oxygens_on_Si": 0.19, "share_of_its_oxygens_on_Hf": 0.76}, "Tl": {"effective_coordination_number": 2.5, "oxygen_bond_angstrom": 2.529, "share_of_its_oxygens_on_Si": 0.78, "share_of_its_oxygens_on_Hf": 0.22}}, "Si_O_Si_bridges": 43, "oxygens_on_one_Si": 10, "O_O_bonds": 0}, "structure_from_the_learned_potentials": {"cell_angstrom": [10.5, 10.5, 29.0], "elements": "O O O O O O O O O Si O O Si Si O Si Si Si O O O O O O O Si O O O O O Si O O O O O O O O O O Si Si Si O Si O O O Si O O O Si Si O O Si Si Si O Si O Si Si O O Si O Si Si O Hf O O O O O O O Hf Hf O O O Hf Hf O Hf O O O Hf Hf O Hf O O O Hf O O O O O O Hf O O O O Hf O O Hf O Hf Hf O O O O Hf O Hf O O O O O Hf O Hf Hf O Hf Hf O Hf O Hf O O O Ta O Ta O O Tl Ta Tl O O Tl O O O O Ta Tl O O", "tags": "10010001001010111010110111011000110111100011001000000010111011111011000022212112122111212112221111111212121121222111112212211211122222122122212211111111111111111111", "positions_angstrom": [[2.678, 2.755, 9.924], [7.977, 2.748, 6.678], [0.426, 9.484, 7.26], [2.828, 7.109, 11.79], [2.584, 2.646, 5.55], [4.185, 0.449, 6.012], [9.515, 9.741, 5.074], [1.67, 5.817, 9.717], [2.039, 4.202, 7.577], [7.746, 1.691, 7.873], [0.024, 9.372, 11.892], [6.371, 1.012, 7.417], [2.535, 1.271, 9.296], [0.568, 9.525, 5.634], [4.553, 0.065, 18.195], [5.371, 5.232, 9.513], [1.814, 5.875, 11.344], [9.56, 9.828, 8.048], [7.61, 5.777, 12.464], [1.297, 8.131, 5.136], [8.537, 6.045, 9.986], [3.99, 0.629, 9.472], [8.597, 4.931, 5.436], [8.549, 0.319, 11.208], [7.537, 2.078, 9.436], [3.542, 3.417, 11.139], [0.085, 3.268, 6.048], [3.235, 5.063, 15.923], [6.027, 6.493, 10.375], [8.351, 9.051, 7.292], [9.152, 0.88, 7.878], [5.559, 10.349, 6.67], [3.854, 2.35, 12.306], [2.613, 4.543, 11.816], [2.138, 6.81, 7.312], [1.391, 0.504, 10.179], [9.641, 9.176, 9.494], [6.704, 1.936, 11.987], [4.888, 4.077, 10.537], [9.245, 4.48, 8.02], [2.243, 1.184, 7.703], [7.773, 6.522, 7.388], [7.509, 6.647, 11.144], [3.6, 8.514, 11.66], [9.147, 3.828, 6.512], [1.614, 5.299, 5.254], [3.947, 2.348, 13.915], [8.038, 7.598, 5.051], [1.598, 0.23, 5.301], [6.657, 4.666, 8.647], [1.607, 3.85, 6.058], [4.051, 5.562, 8.57], [10.165, 6.702, 6.416], [6.602, 9.758, 5.53], [7.183, 1.116, 10.739], [1.216, 6.734, 5.977], [4.852, 8.673, 12.697], [4.104, 5.594, 19.993], [4.965, 9.852, 9.421], [2.69, 1.112, 6.133], [4.703, 5.045, 15.236], [1.692, 4.136, 18.322], [9.135, 9.334, 11.015], [4.177, 8.663, 10.174], [1.233, 10.481, 11.726], [8.066, 5.465, 8.568], [6.305, 10.339, 10.158], [8.058, 8.183, 11.391], [8.619, 6.443, 6.015], [5.19, 9.317, 7.901], [2.451, 5.576, 8.325], [8.099, 9.102, 5.681], [5.463, 3.831, 22.132], [3.994, 7.332, 23.519], [2.698, 2.084, 23.894], [4.532, 7.445, 18.324], [5.14, 9.081, 23.945], [6.829, 3.722, 18.314], [7.066, 8.121, 14.697], [7.993, 3.833, 21.942], [6.947, 0.186, 18.371], [6.58, 5.581, 22.423], [1.329, 2.084, 22.419], [1.559, 2.1, 20.222], [6.871, 5.611, 20.131], [9.372, 2.132, 19.864], [1.33, 9.083, 22.417], [0.378, 2.212, 18.386], [10.391, 2.081, 23.946], [2.766, 3.294, 16.67], [6.936, 7.552, 18.276], [2.699, 9.086, 23.892], [2.697, 5.587, 23.893], [3.993, 0.331, 23.522], [8.172, 3.8, 19.807], [4.303, 3.887, 18.247], [3.035, 3.792, 19.882], [1.559, 0.048, 15.467], [2.327, 1.55, 17.948], [4.205, 9.106, 20.128], [3.433, 0.171, 16.327], [2.744, 7.333, 21.935], [9.464, 1.443, 14.678], [5.138, 5.58, 23.945], [2.244, 9.617, 17.956], [7.948, 5.584, 23.898], [6.889, 2.057, 20.259], [5.546, 2.067, 18.462], [0.213, 3.834, 22.133], [6.823, 9.023, 20.323], [0.214, 7.334, 22.132], [10.392, 9.083, 23.945], [9.244, 7.333, 23.525], [2.489, 2.738, 14.633], [10.11, 0.302, 18.286], [5.596, 5.565, 18.41], [4.771, 6.322, 14.223], [0.458, 8.923, 18.578], [3.992, 3.83, 23.523], [7.994, 0.333, 21.94], [9.35, 9.052, 19.967], [7.95, 2.085, 23.9], [7.995, 7.332, 21.94], [2.913, 0.31, 19.63], [1.559, 5.527, 20.352], [6.581, 2.083, 22.425], [1.561, 9.095, 20.278], [4.173, 2.002, 19.948], [1.618, 7.056, 18.391], [2.743, 0.333, 21.936], [5.465, 0.333, 22.132], [9.246, 0.331, 23.523], [0.215, 0.333, 22.128], [1.329, 5.584, 22.419], [3.068, 7.341, 19.804], [5.14, 2.082, 23.949], [6.581, 9.082, 22.422], [8.372, 0.373, 19.798], [5.467, 7.332, 22.131], [9.243, 3.832, 23.526], [7.949, 9.085, 23.897], [8.245, 7.329, 19.815], [2.741, 3.833, 21.938], [10.391, 5.583, 23.947], [9.717, 7.155, 18.263], [5.317, 8.108, 14.429], [4.431, 2.006, 16.683], [0.734, 1.521, 14.683], [4.192, 0.852, 14.463], [9.428, 5.607, 20.221], [9.227, 3.891, 11.821], [0.294, 5.598, 18.862], [7.109, 0.77, 14.048], [5.796, 5.393, 16.386], [4.474, 9.002, 15.856], [8.264, 5.958, 14.75], [1.04, 1.186, 12.781], [4.901, 3.622, 14.428], [9.709, 4.066, 18.29], [2.584, 9.681, 12.11], [5.667, 9.027, 18.789], [1.044, 7.273, 14.048], [0.74, 2.68, 16.363], [0.459, 6.008, 12.16]]}, "structure_after_r2SCAN": {"cell_angstrom": [10.5, 10.5, 29.0], "elements": "O O O O O O O O O Si O O Si Si O Si Si Si O O O O O O O Si O O O O O Si O O O O O O O O O O Si Si Si O Si O O O Si O O O Si Si O O Si Si Si O Si O Si Si O O Si O Si Si O Hf O O O O O O O Hf Hf O O O Hf Hf O Hf O O O Hf Hf O Hf O O O Hf O O O O O O Hf O O O O Hf O O Hf O Hf Hf O O O O Hf O Hf O O O O O Hf O Hf Hf O Hf Hf O Hf O Hf O O O Ta O Ta O O Tl Ta Tl O O Tl O O O O Ta Tl O O", "tags": "10010001001010111010110111011000110111100011001000000010111011111011000022212112122111212112221111111212121121222111112212211211122222122122212211111111111111111111", "positions_angstrom": [[2.576, 2.698, 9.92], [7.977, 2.748, 6.678], [0.426, 9.484, 7.26], [2.792, 7.064, 11.746], [2.584, 2.646, 5.55], [4.185, 0.449, 6.012], [9.515, 9.741, 5.074], [1.667, 5.769, 9.717], [2.039, 4.202, 7.577], [7.746, 1.691, 7.873], [-0.004, 9.23, 11.812], [6.371, 1.012, 7.417], [2.512, 1.213, 9.285], [0.568, 9.525, 5.634], [4.047, -0.135, 18.15], [5.348, 5.168, 9.522], [1.803, 5.835, 11.345], [9.56, 9.828, 8.048], [7.753, 5.727, 12.48], [1.297, 8.131, 5.136], [8.528, 6.048, 9.985], [3.973, 0.59, 9.5], [8.597, 4.931, 5.436], [8.553, 0.285, 11.188], [7.539, 2.078, 9.445], [3.469, 3.342, 11.118], [0.085, 3.268, 6.048], [2.766, 4.801, 15.84], [6.002, 6.374, 10.473], [8.351, 9.051, 7.292], [9.152, 0.88, 7.878], [5.559, 10.349, 6.67], [3.713, 2.202, 12.241], [2.59, 4.491, 11.826], [2.138, 6.81, 7.312], [1.355, 0.383, 10.098], [9.585, 9.113, 9.466], [6.66, 1.841, 12.004], [4.827, 3.972, 10.494], [9.245, 4.48, 8.02], [2.243, 1.184, 7.703], [7.773, 6.522, 7.388], [7.501, 6.582, 11.17], [3.594, 8.443, 11.692], [9.147, 3.828, 6.512], [1.614, 5.299, 5.254], [3.68, 2.116, 13.85], [8.038, 7.598, 5.051], [1.598, 0.23, 5.301], [6.657, 4.666, 8.647], [1.607, 3.85, 6.058], [4.051, 5.562, 8.57], [10.165, 6.702, 6.416], [6.602, 9.758, 5.53], [7.184, 1.097, 10.726], [1.216, 6.734, 5.977], [4.774, 8.512, 12.827], [3.551, 5.293, 19.863], [4.968, 9.829, 9.429], [2.69, 1.112, 6.133], [4.233, 4.854, 15.17], [1.163, 3.826, 18.137], [9.081, 9.286, 10.972], [4.263, 8.631, 10.246], [1.195, 10.357, 11.634], [8.066, 5.465, 8.568], [6.329, 10.32, 10.124], [8.017, 8.143, 11.423], [8.619, 6.443, 6.015], [5.19, 9.317, 7.901], [2.451, 5.576, 8.325], [8.099, 9.102, 5.681], [4.926, 3.506, 21.958], [3.456, 7.007, 23.345], [2.161, 1.76, 23.72], [3.981, 7.11, 18.172], [4.603, 8.756, 23.771], [6.327, 3.432, 18.185], [6.87, 7.522, 14.76], [7.456, 3.508, 21.768], [6.459, -0.135, 18.172], [6.043, 5.256, 22.248], [0.792, 1.759, 22.245], [1.013, 1.779, 20.043], [6.347, 5.298, 20.008], [8.844, 1.8, 19.663], [0.793, 8.758, 22.243], [-0.133, 1.884, 18.194], [9.854, 1.756, 23.772], [2.309, 3.005, 16.525], [6.401, 7.193, 18.118], [2.162, 8.761, 23.718], [2.16, 5.262, 23.719], [3.456, 0.006, 23.348], [7.68, 3.48, 19.639], [3.797, 3.58, 18.133], [2.489, 3.486, 19.718], [1.361, -0.312, 15.25], [1.849, 1.267, 17.786], [3.692, 8.791, 19.936], [3.16, -0.094, 16.186], [2.206, 7.008, 21.76], [9.205, 0.635, 14.497], [4.601, 5.256, 23.77], [1.771, 9.309, 17.828], [7.411, 5.259, 23.724], [6.371, 1.729, 20.1], [5.036, 1.795, 18.386], [-0.324, 3.509, 21.958], [6.288, 8.707, 20.112], [-0.323, 7.009, 21.958], [9.855, 8.758, 23.771], [8.707, 7.008, 23.35], [2.192, 2.408, 14.543], [9.612, -0.017, 18.092], [5.069, 5.279, 18.329], [4.329, 6.182, 14.229], [-0.039, 8.612, 18.38], [3.455, 3.506, 23.348], [7.456, 0.008, 21.766], [8.841, 8.731, 19.776], [7.412, 1.76, 23.725], [7.458, 7.007, 21.766], [2.39, 0.017, 19.481], [1.003, 5.202, 20.178], [6.044, 1.758, 22.25], [1.031, 8.771, 20.11], [3.636, 1.734, 19.858], [1.092, 6.739, 18.218], [2.206, 0.008, 21.762], [4.928, 0.008, 21.958], [8.709, 0.007, 23.349], [-0.322, 0.008, 21.954], [0.791, 5.26, 22.244], [2.532, 7.055, 19.627], [4.603, 1.757, 23.775], [6.044, 8.758, 22.248], [7.846, 0.034, 19.602], [4.93, 7.007, 21.957], [8.706, 3.507, 23.352], [7.412, 8.76, 23.723], [7.717, 7.024, 19.633], [2.204, 3.508, 21.764], [9.853, 5.258, 23.773], [9.186, 6.832, 18.084], [5.161, 7.842, 14.547], [3.997, 1.751, 16.566], [0.408, 1.111, 14.542], [3.981, 0.607, 14.367], [8.893, 5.284, 20.044], [9.429, 3.894, 11.598], [-0.237, 5.282, 18.683], [6.784, 0.295, 13.789], [5.327, 5.158, 16.328], [4.493, 8.82, 16.09], [7.691, 5.096, 14.829], [0.861, 1.062, 12.652], [4.545, 3.444, 14.387], [9.195, 3.734, 18.106], [2.568, 9.634, 12.065], [5.119, 8.717, 18.548], [-0.377, 7.327, 13.707], [0.269, 2.33, 16.143], [0.384, 5.919, 12.05]]}, "run_times": ["melt and quench of 2 cells with the learned potential PET-MAD, 64 runs (164 atoms): 2,117 to 5,622 s each on 4 vCPUs (AMD EPYC, Intel Xeon).", "r²SCAN relaxation, 128 runs (164 atoms): 115 to 777 s each on 16 vCPUs (AMD EPYC, Intel Xeon).", "HSE06 single point, 4 runs (164 atoms): 643 to 810 s each on 16 vCPUs (AMD EPYC)."]}